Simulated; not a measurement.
{"formula": "Ca3RuIn3Sn2", "space_group": "P-62m", "property": "plasma frequency and Fermi velocity", "method": {"name": "r²SCAN", "program": "The DFT code and BoltzTraP2 26.3.1", "known_error": "In our tests on 28 metals, its plasma frequencies missed the measured ones by 13% in the median and were mostly too high, most of all in the magnets Fe and FeSn, at 1.7 and 2.6 times the measured."}, "notes": ["BoltzTraP2 interpolated the bands from 1485 irreducible k-points. The sums over the Fermi surface are at 300 K, without spin–orbit coupling, averaged over magnetic domains. The plasma frequency is Drude's, unscreened. All electrons are taken to have one mean free path λ, which isn't calculated. Correlations that make electrons heavier are left out.", "These are the figures of the magnetic order that is given, and can change much with that order.", "The remaining notes are on the crystal's structure and ground state.", "The magnetic orders were compared without spin–orbit coupling, which is strong on Ru, and can change which is lowest."], "caution": "The crystal's structure or ground state is in some doubt; see the notes after the results.", "structure": {"cell": {"a": 7.8, "c": 4.302}, "sites": [["Ca", "3f", 0.3948, 0, 0], ["Ru", "1a", 0, 0, 0], ["In", "3g", 0.7658, 0, 0.5], ["Sn", "2d", "1/3", "2/3", 0.5]], "relaxed_in": "r²SCAN", "starting_structure": "a calculated one from the Alexandria database"}, "values": {"plasma_frequency_eV": 2.72, "rms_fermi_velocity_1e5_m_per_s": 3.38, "resistivity_times_mean_free_path_1e-16_ohm_m2": 24.9, "lowest_plasma_frequency_eV": 2.01, "highest_plasma_frequency_eV": 3.76, "resistivity_times_mean_free_path_along_best_axis_1e-16_ohm_m2": 13.9, "resistivity_times_mean_free_path_along_worst_axis_1e-16_ohm_m2": 41.5}, "ground_state": {"method": "r²SCAN", "program": "dft", "energy_above_hull_meV_per_atom": 98, "magnetic_order": "antiferromagnetic", "kind_of_order_is_decided_in_this_method": false}, "notes_on_the_results": {"notes": ["The plasma frequency is 2.01 eV in the ab plane and 3.76 along c, with a root mean square of 2.72. On their own k-mesh, these sums have 0.62 states per eV and atom at the Fermi level.", "The resistivity times λ is 41.5 × 10⁻¹⁶ Ω m² in the ab plane and 13.9 along c, with a harmonic mean of 24.9.", "The remaining notes are on the crystal's structure and ground state.", "The magnetic order is undecided, since the lowest states are too close to rank with confidence. DFT often gives a metal weak moments that the real one lacks, so this one's may not be real."]}, "run_times": {"this_property": ["r²SCAN single point with band energies, 11 runs (18 atoms, 288 k-points, spin-polarised): from 81 s (bands at 40 k-points) to 4.0 min (bands at 320 k-points) on 16 vCPUs (AMD EPYC), summing to 33 min.", "BoltzTraP2, band interpolation and Boltzmann transport, 5 runs (18 atoms): from 3 s (20 bands, 92 irreducible k-points) to 14 s (20 bands, 1,485 irreducible k-points) on 4 vCPUs (AMD EPYC), summing to 30 s.", "Together these used 8.8 vCPU-hours."]}}